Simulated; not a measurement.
{"formula": "CuCoPdS4", "space_group": "Imma", "property": "band gap", "method": {"name": "HSE06, without phonons or spin–orbit coupling, but for the values that name the coupling", "program": "dft", "known_error": "In our tests on eight compounds of Cr, Fe, Co or Ni without moments, HSE06's gap was always wider than the measured one, by 0.5 to 2.3 eV, about as much as it lay above plain r²SCAN's."}, "notes": ["If this gap lies between the filled and the empty d levels of Co, HSE06 may overstate it, since in pyrite it sets such levels over 1 eV farther apart than GW does (Zhang and Jiang, 2021, Front. Chem. 9, 747972).", "HSE06's band edges were sought on its k-mesh, at points where the ground state's bands lie at or near their edges, and where its own levels pointed to a narrower gap. So a place that symmetry doesn't fix is usually taken from those bands, and is only rough.", "The change that spin–orbit coupling makes to the gap is from HSE06 made self-consistent with it.", "Coordinates of k are in the reciprocal axes of the conventional cell.", "The remaining notes are on the crystal's structure and ground state.", "r²SCAN puts Cu's and Ag's filled d levels too high, so such a compound's gap is typically 0.6 to 1.1 eV too narrow, and can close."], "structure": {"cell": {"a": 6.787, "b": 6.916, "c": 9.705}, "sites": [["Cu", "4e", 0, 0.25, 0.6287], ["Pd", "4a", 0, 0, 0], ["Co", "4c", 0.25, 0.25, 0.25], ["S", "8h", 0, 0.0299, 0.2454], ["S", "8i", 0.2388, 0.25, 0.0175]], "relaxed_in": "r²SCAN", "starting_structure": "a guess, made by putting other elements into a known structure and scaling its cell"}, "values": {"band_gap_eV": 0.39, "gap_type": "indirect", "valence_top_at": "Γ", "conduction_bottom_at": "zone-boundary point k = (0, 0, 1)", "least_direct_gap_eV": 1.18, "least_direct_gap_at": "near k = (0.49, 0.32, 0)", "band_gap_with_spin_orbit_eV": 0.38, "least_direct_gap_with_spin_orbit_eV": 1.18}, "ground_state": {"method": "r²SCAN", "program": "dft", "energy_above_hull_meV_per_atom": 0, "band_gap_eV": 0.0, "magnetic_order": "none"}, "run_times": {"this_property": ["HSE06 single point with band energies, 2 runs (14 atoms): 24 s (48 k-points, bands at 7 k-points) and 38 s (4×4×4 k-mesh, bands at 5 k-points) on 16 vCPUs (AMD EPYC).", "HSE06 single point, 2 runs (14 atoms): 18 s (48 k-points) and 20 s (4×4×4 k-mesh) on 16 vCPUs (AMD EPYC).", "r²SCAN+SOC single point with band energies (14 atoms, 5×5×5 k-mesh, with a search for the band edges over many further k-points): 17 s on 16 vCPUs (AMD EPYC).", "HSE06+SOC single point with band energies (14 atoms, 48 k-points, bands at 1 k-point): 1.8 min on 32 vCPUs (AMD EPYC).", "Together these used 90 vCPU-minutes."]}}